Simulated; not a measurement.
{"formula": "C2H7N4NaO2", "space_group": "Pnma", "property": "effective masses", "method": {"name": "r²SCAN+rVV10 without spin–orbit coupling or phonons, as the bare bands' conductivity masses, averaged over each edge's carriers at 300 K", "program": "The DFT code and BoltzTraP2 26.3.1"}, "notes": ["A carrier's mass is the harmonic mean over directions.", "The distance to the next band is the least at one k-point, among the states within 0.1 eV of the edge.", "Values are capped at 50 mₑ. A heavier mass is only rough, and the interpolation's noise can make it far too light.", "Coordinates of k are in the reciprocal axes of the conventional cell.", "The remaining notes are on the crystal's structure and ground state.", "The gap in r²SCAN+rVV10 is typically 20 to 30% too narrow, by our tests."], "caution": "Some of these results are doubtful; see the notes after them.", "values": {"electron_mass_mₑ": 6.1, "electron_masses_by_direction_mₑ": {"along b": 3.4, "along c": 7.9, "along a": 14}, "electron_density_of_states_mass_mₑ": 9.7, "effective_density_of_conduction_states_at_300_K_per_cm3": 7.6e+20, "conduction_bottom_at": "near k = (0.33, 0, 0)", "distance_to_the_next_conduction_band_eV": 0.0, "hole_mass_mₑ": 9.9, "hole_masses_by_direction_mₑ": {"along b": 5.8, "along a": 8.0, "along c": "over 50"}, "hole_density_of_states_mass_mₑ": 12, "effective_density_of_valence_states_at_300_K_per_cm3": 1.1e+21, "valence_top_at": "near k = (0.33, 0, 0)", "distance_to_the_next_valence_band_eV": 0.0}, "structure": {"cell": {"a": 6.833, "b": 6.748, "c": 12.01}, "sites": [["Na", "4c", 0.1331, 0.25, 0.2241], ["C", "4c", 0.1182, 0.25, 0.518], ["C", "4c", 0.3339, 0.25, 0.5282], ["O", "8d", 0.1263, 0.5098, 0.7796], ["N", "4c", 0.0169, 0.25, 0.4228], ["N", "4c", 0.3163, 0.25, 0.938], ["N", "4c", 0.3284, 0.25, 0.0469], ["N", "4c", 0.4974, 0.25, 0.8946], ["H", "4c", 0.3751, 0.25, 0.6157], ["H", "8d", 0.0777, 0.0789, 0.7212], ["H", "8d", 0.1028, 0.6197, -0.0115], ["H", "8d", 0.1755, 0.0778, 0.8379]], "relaxed_in": "r²SCAN+rVV10", "starting_structure": "a measured one from the Crystallography Open Database"}, "ground_state": {"method": "r²SCAN+rVV10", "program": "dft", "energy_above_hull_meV_per_atom": 155, "magnetic_order": "none"}, "notes_on_the_results": {"notes": ["Holes, whose edge lies at a point near k = (0.33, 0, 0): 5.77 mₑ along b, 8.04 along a and 150 along c, with a harmonic mean of 9.85. Their density-of-states mass, with all bands and valleys, is 12.1 mₑ. At the edge's own wavevector, the next band lies 0.02 eV lower. Among the states within 0.1 eV of the edge, that vertical distance falls to zero.", "The remaining notes are on the crystal's structure and ground state.", "Its volume ends 7% smaller than in the measured structure from which it began. The calculation leaves out thermal and zero-point expansion."], "on_the_method": {"known_error": "We have no test on bands as narrow as its electrons' and holes', whose masses depend strongly on the functional, and whose real carriers often hop as small polarons."}}, "run_times": {"this_property": ["r²SCAN+rVV10 single point with band energies, 6 runs (64 atoms, 18 k-points): from 7 s (bands at 2 k-points) to 61 s (bands at 320 k-points) on 16 vCPUs (AMD EPYC), summing to 3.5 min.", "BoltzTraP2, band interpolation and Boltzmann transport (64 atoms, 12 bands, 377 irreducible k-points): 5 s on 4 vCPUs (AMD EPYC).", "Together these used 56 vCPU-minutes."]}}